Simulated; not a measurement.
{"formula": "SrMg5Au2", "space_group": "Immm", "property": "relaxed structure and formation energy", "method": {"name": "r²SCAN", "program": "our DFT code", "known_error": "On alloys and other crystals with few anions or none in our tests, it missed measured formation enthalpies by 0.05 eV per atom and volumes by 1.5% on average. Its competing phases and elements may have used any of our builds. Put on one zero, their energies agreed within 0.13 meV per atom in nine of ten, but about one magnetic run in fifty ended in another state."}, "notes": ["A learned potential took the relaxation's first steps, and DFT finished it. No distortion of lower symmetry was looked for, except any that an order of spins or orbitals brings, so the crystal may be unstable against one.", "The values with spin–orbit coupling rest on a further run, with no atom moved. All the others leave it out. In our tests on six compounds, our DFT code and VASP differed by 0.01 eV per atom on average in the coupling's effect on the formation energy.", "The hull is built from a list of measured and predicted phases of these elements, in the same method. Most of those were relaxed by a learned potential and then loosely by DFT, which in a few left the potential's cell as it was.", "In our tests the cohesive energies of 22 transition metals missed by 0.4 eV per atom on average, and a compound carries its elements' errors in proportion.", "The states at the Fermi level are averaged over about 0.1 eV.", "A label such as Mg1 counts that element's sites, in the structure's order.", "The formation energy is relative to fcc Sr (ferromagnetic in r²SCAN, unlike the real metal; the moments lower that metal by about 8 meV per Sr atom), hcp Mg and fcc Au.", "Our list of phases has no other structure of this formula, so none was compared."], "values": {"formation_energy_eV_per_atom": -0.46, "energy_above_hull_meV_per_atom": 13, "cohesive_energy_eV_per_atom": 2.61, "band_gap_eV": 0.0, "states_at_fermi_level_per_eV_per_atom": 0.48, "unenhanced_sommerfeld_coefficient_mJ_per_K2_per_mol_of_atoms": 1.12, "density_g_per_cm3": 5.28, "volume_Å3_per_atom": 23.71, "magnetic_order": "none", "formation_energy_with_spin_orbit_eV_per_atom": -0.476, "band_gap_with_spin_orbit_eV": 0.0, "states_at_fermi_level_with_spin_orbit_per_eV_per_atom": 0.47, "dimensions_of_bonding": 3, "is_polar": false, "nearest_neighbours_Å": {"Mg–Au": 2.68, "Sr–Au": 3.38}, "neighbours": {"Sr": "4 Au at 3.38 Å and 14 Mg (8 at 3.81, 4 at 3.87 and 2 at 4.14 Å)", "Mg1": "2 Au at 2.68 Å (180° apart), 8 Mg at 3.16 Å and 2 Sr at 4.14 Å", "Mg2": "3 Au (1 at 2.75 and 2 at 2.83 Å), 6 Mg at 3.05 to 3.42 Å and 3 Sr (2 at 3.81 and 1 at 3.87 Å)", "Au": "7 Mg (1 at 2.68, 2 at 2.75 and 4 at 2.83 Å) and 2 Sr at 3.38 Å"}, "lowest_mixture_of_other_formulas": [{"formula": "SrMg4Au2", "space_group": "P4_2/mnm", "share_of_atoms": 0.792, "formation_energy_eV_per_atom": -0.538, "structure_is_from": "Alexandria"}, {"formula": "Sr2Mg17", "space_group": "P6_3/mmc", "share_of_atoms": 0.113, "formation_energy_eV_per_atom": -0.053, "structure_is_from": "the Materials Project"}, {"formula": "Mg3Au", "space_group": "P6_3cm", "share_of_atoms": 0.095, "formation_energy_eV_per_atom": -0.434, "structure_is_from": "the Materials Project"}], "energy_above_that_mixture_meV_per_atom": 13}, "structure": {"cell": {"a": 4.359, "b": 8.275, "c": 10.519}, "sites": [["Sr", "2a", 0, 0, 0], ["Mg", "2d", 0.5, 0, 0.5], ["Mg", "8l", 0, 0.1846, 0.3376], ["Au", "4j", 0.5, 0, 0.245]], "relaxed_in": "r²SCAN", "before_relaxation": {"source": "a calculated one from the Alexandria database", "space_group": "Immm", "cell": {"a": 4.39, "b": 8.277, "c": 10.602}, "sites": [["Sr", "2a", 0, 0, 0], ["Mg", "2d", 0.5, 0, 0.5], ["Mg", "8l", 0, 0.1855, 0.3412], ["Au", "4j", 0.5, 0, 0.2443]]}}, "notes_on_the_results": {"notes": ["The relaxed crystal is itself among the listed phases, one from Alexandria.", "No moments survive from a start with parallel spins."]}, "run_times": {"relaxation_and_ground_state": ["The learned potential PET-MAD, first guess at the structure, which DFT may not use (8 atoms): 14 s on 4 vCPUs (AMD EPYC).", "Our DFT code, r²SCAN single point, 4 runs (8 atoms): from 10 s (192 k-points, light settings) to 23 s (540 k-points) on 4 vCPUs (AMD EPYC), summing to 64 s.", "Our DFT code, r²SCAN relaxation (8 atoms, 288 k-points, 5 steps): 9 s on 16 vCPUs (AMD EPYC).", "Our DFT code, r²SCAN single point with band energies (8 atoms, 288 k-points, bands at 192 k-points): 10 s on 16 vCPUs (AMD EPYC).", "Our DFT code, r²SCAN single point with density of states (8 atoms, 135 k-points, 1,080-point k-mesh for the density of states): 11 s on 16 vCPUs (AMD EPYC).", "Our DFT code, r²SCAN+SOC single point with density of states (8 atoms, 135 k-points, 1,080-point k-mesh for the density of states): 30 s on 16 vCPUs (AMD EPYC).", "Together these used 21 vCPU-minutes."]}}